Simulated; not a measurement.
{"material": "amorphous Sc₀.₈Dy₀.₂O₀.₉₁N₀.₃₉ on GaN", "family": "amorphous insulators on GaN and silicon carbide", "design": {"channel": "GaN", "host": "Sc", "guest": "Dy", "share": 0.2, "nitrogen": 0.3}, "what": "one cell of amorphous Sc₀.₈Dy₀.₂O₀.₉₁N₀.₃₉", "formula": "Dy9Sc37N18O42", "method": "Quenched from the melt with the learned potential PET-MAD, which also gave the vibrations, and relaxed with its cell in r²SCAN (our DFT code). The gap with vibrations is from one snapshot, so its difference from the gap at rest is noisy. A gap is at Γ. It passes over one filled level for every 20 anions, and up to as many empty ones that are spread over fewer than ten atoms. The optical permittivity is from r²SCAN in VASP.", "check_against_measurements": {"summary": "Barriers for holes were compared with 18 photoemission values from three groups, mostly of simple oxides on GaN. A change of insulator within one group's values was 0.63 eV off, against 1.03 eV for predicting no change, but among the metal oxides alone it was hardly better than predicting no change. Barriers for electrons failed the same check (1.6 eV off, no better than no change), and oxynitrides, the interface's own dipole and the other properties are unchecked.", "properties": {"barrier for holes": {"bar": "missed, with an error in a change of 0.63 eV, where 0.5 was allowed and predicting no change gives 1.03", "least_change_taken_as_resolved": "0.65 eV"}}, "failed": {"barrier for electrons": "an error in a change of 1.63 eV, against a bar of 0.50 and 1.60 for predicting no change"}}, "known_limit": "Against 12 measured cases on GaN and SiC, ten of this method's conduction edges were within about 0.8 eV, as often high as low. MgO's was about 3 eV too low, and that of an oxide of Al and Ti 1.5 eV too high. So a change in the barrier for electrons between insulators was no better than predicting none. Where our DFT code holds a lanthanide's 4f shell in the core, it uses pslibrary's PAW files with an added f projector. That projector was set by agreement with VASP, so a repeat in VASP isn't wholly independent.", "caveats": ["The learned potential treated Dy as Y. DFT has Dy with its 4f shell in the core, so the edges leave out any 4f levels.", "By our own rule, a cell is partly crystallised if its cations' strongest Bragg peak is over half a perfect crystal's. Glassy ones have 0.15 to 0.4 of it, and some lie between.", "The hybrid's gaps of these glasses can miss those of real films by about 2 eV either way. Silica's is 9.9 eV against a measured 8.9 (Afanas'ev and Stesmans, 2000), and MgO's barriers on GaN are 2.3 eV for holes and 0.1 for electrons, against a measured 1.2 and 2.8 (Supardan and colleagues, 2019)."], "quench_ps": 13.8, "partly_crystallised": false, "gap_ev": {"r2scan": 2.916, "hse06": 3.699, "dielectric_dependent_pbe0": 4.135, "dielectric_dependent_pbe0_with_vibrations": 3.952}, "cations": {"Dy": {"anions_around": 6.111, "median_bond_angstrom": 2.281}, "Sc": {"anions_around": 5.243, "median_bond_angstrom": 2.123}}, "largest_force_left_ev_angstrom": 0.038, "structure_from_learned_potential": {"lattice_angstrom": [[11.462, 0.0, 0.0], [0.0, 11.462, 0.0], [0.0, 0.0, 11.462]], "sites_fractional": [["Dy", 0.1639, 0.4407, 0.9258], ["O", 0.6776, 0.1147, 0.9202], ["O", 0.0924, 0.9551, 0.4082], ["Dy", 0.2535, 0.9919, 0.5374], ["Sc", 0.2698, 0.6612, 0.0739], ["O", 0.6811, 0.6698, 0.2582], ["N", 0.3483, 0.2553, 0.9312], ["Sc", 0.395, 0.6005, 0.8247], ["O", 0.0256, 0.8885, 0.1743], ["O", 0.5996, 0.8115, 0.0422], ["O", 0.595, 0.3272, 0.9478], ["O", 0.6549, 0.0902, 0.5666], ["O", 0.2697, 0.38, 0.4855], ["N", 0.0829, 0.6467, 0.037], ["Sc", 0.4145, 0.8701, 0.7563], ["Dy", 0.6748, 0.8569, 0.2121], ["Sc", 0.1981, 0.6787, 0.4036], ["O", 0.7997, 0.5896, 0.0703], ["Dy", 0.7256, 0.1498, 0.7348], ["Sc", 0.4246, 0.0947, 0.2106], ["O", 0.4488, 0.9108, 0.5748], ["Dy", 0.607, 0.6189, 0.0464], ["Sc", 0.4626, 0.914, 0.3928], ["Sc", 0.449, 0.3737, 0.04], ["Sc", 0.054, 0.6066, 0.2124], ["O", 0.7869, 0.946, 0.0871], ["O", 0.7757, 0.9523, 0.7265], ["Sc", 0.9101, 0.6153, 0.5438], ["N", 0.5289, 0.2203, 0.1415], ["O", 0.3338, 0.5142, 0.9875], ["N", 0.788, 0.5121, 0.4402], ["O", 0.1289, 0.1477, 0.4984], ["Sc", 0.33, 0.263, 0.7518], ["Sc", 0.9754, 0.262, 0.9159], ["N", 0.5492, 0.3158, 0.4626], ["Sc", 0.9438, 0.2929, 0.1812], ["O", 0.9963, 0.7765, 0.6094], ["N", 0.4831, 0.712, 0.7057], ["N", 0.3008, 0.832, 0.3964], ["Sc", 0.8847, 0.4352, 0.7353], ["Dy", 0.0383, 0.2467, 0.6303], ["O", 0.0661, 0.0265, 0.984], ["Dy", 0.1425, 0.7397, 0.7327], ["Sc", 0.9202, 0.6126, 0.9473], ["Sc", 0.4937, 0.1379, 0.9289], ["Sc", 0.9626, 0.1142, 0.4072], ["O", 0.8549, 0.9681, 0.4503], ["Sc", 0.1879, 0.9316, 0.2569], ["N", 0.5239, 0.4736, 0.1784], ["O", 0.8733, 0.2008, 0.0375], ["Sc", 0.7147, 0.9285, 0.544], ["Sc", 0.9612, 0.4056, 0.4183], ["Sc", 0.7259, 0.3488, 0.5072], ["O", 0.4217, 0.0846, 0.4016], ["Sc", 0.4023, 0.7249, 0.5489], ["O", 0.3369, 0.1392, 0.6288], ["N", 0.2349, 0.5965, 0.2476], ["O", 0.7164, 0.3695, 0.6883], ["O", 0.5289, 0.2091, 0.7449], ["O", 0.7575, 0.7442, 0.5742], ["N", 0.5665, 0.5496, 0.8631], ["O", 0.8515, 0.6029, 0.7241], ["N", 0.9541, 0.4414, 0.8973], ["N", 0.2406, 0.1093, 0.2352], ["N", 0.8835, 0.2583, 0.4926], ["O", 0.2457, 0.6379, 0.5703], ["N", 0.1609, 0.3266, 0.7558], ["O", 0.6292, 0.8485, 0.4069], ["O", 0.9539, 0.4674, 0.2377], ["Sc", 0.5821, 0.3325, 0.2711], ["N", 0.4879, 0.6032, 0.4455], ["Sc", 0.4251, 0.5936, 0.266], ["Sc", 0.1906, 0.4696, 0.6361], ["Sc", 0.7827, 0.5124, 0.2345], ["O", 0.4346, 0.7004, 0.1316], ["Sc", 0.6492, 0.6525, 0.7465], ["Sc", 0.6616, 0.6615, 0.4318], ["O", 0.5061, 0.9574, 0.8731], ["O", 0.9021, 0.229, 0.7611], ["O", 0.0626, 0.2916, 0.3261], ["O", 0.4994, 0.9347, 0.2183], ["O", 0.2099, 0.5707, 0.7856], ["O", 0.408, 0.4277, 0.6971], ["O", 0.3452, 0.7603, 0.9021], ["Sc", 0.5691, 0.3847, 0.7858], ["Sc", 0.4331, 0.4388, 0.5155], ["O", 0.7438, 0.7471, 0.8561], ["N", 0.0122, 0.4606, 0.5885], ["Sc", 0.0862, 0.8405, 0.018], ["N", 0.7548, 0.3361, 0.2115], ["Sc", 0.8651, 0.796, 0.7346], ["O", 0.9257, 0.126, 0.2445], ["Sc", 0.4962, 0.1574, 0.5499], ["Sc", 0.4263, 0.8665, 0.0414], ["Sc", 0.2141, 0.2374, 0.3733], ["Dy", 0.2156, 0.1391, 0.038], ["N", 0.0141, 0.6746, 0.3852], ["O", 0.2451, 0.8876, 0.6963], ["O", 0.9953, 0.7821, 0.8574], ["O", 0.3856, 0.041, 0.0414], ["Dy", 0.6931, 0.9213, 0.9196], ["Sc", 0.933, 0.0299, 0.1056], ["O", 0.0941, 0.2927, 0.0467], ["Sc", 0.9758, 0.8414, 0.442], ["Sc", 0.6976, 0.2402, 0.06], ["O", 0.2434, 0.8474, 0.0999]]}, "structure_after_r2scan": {"lattice_angstrom": [[11.384, -0.043, 0.232], [-0.043, 11.496, 0.046], [0.232, 0.046, 11.416]], "sites_fractional": [["Dy", 0.1605, 0.4497, 0.9332], ["O", 0.6782, 0.1176, 0.9212], ["O", 0.1289, 0.8891, 0.4054], ["Dy", 0.2578, 0.9868, 0.5278], ["Sc", 0.2704, 0.6667, 0.0744], ["O", 0.6677, 0.6613, 0.2593], ["N", 0.3498, 0.2582, 0.9317], ["Sc", 0.3967, 0.6043, 0.8273], ["O", 0.0195, 0.8927, 0.174], ["O", 0.6018, 0.8113, 0.042], ["O", 0.5936, 0.3266, 0.9444], ["O", 0.6736, 0.1112, 0.5611], ["O", 0.2525, 0.3576, 0.4987], ["N", 0.0832, 0.6493, 0.0335], ["Sc", 0.4316, 0.8723, 0.7449], ["Dy", 0.6811, 0.8492, 0.208], ["Sc", 0.1869, 0.7071, 0.4086], ["O", 0.7963, 0.5989, 0.0702], ["Dy", 0.7303, 0.1576, 0.7337], ["Sc", 0.4251, 0.0923, 0.2146], ["O", 0.506, 0.9489, 0.5851], ["Dy", 0.6018, 0.6183, 0.0479], ["Sc", 0.4843, 0.9152, 0.4014], ["Sc", 0.4454, 0.3757, 0.0408], ["Sc", 0.0488, 0.6162, 0.2156], ["O", 0.7928, 0.9436, 0.0798], ["O", 0.7761, 0.9587, 0.7253], ["Sc", 0.9048, 0.6157, 0.547], ["N", 0.524, 0.2254, 0.1436], ["O", 0.3312, 0.5188, 0.9898], ["N", 0.7838, 0.5109, 0.4426], ["O", 0.1104, 0.1193, 0.4886], ["Sc", 0.3222, 0.2605, 0.7541], ["Sc", 0.9868, 0.267, 0.9069], ["N", 0.5433, 0.3029, 0.4588], ["Sc", 0.9443, 0.2968, 0.1758], ["O", 0.0015, 0.7763, 0.6072], ["N", 0.4925, 0.7129, 0.6979], ["N", 0.3462, 0.8096, 0.4194], ["Sc", 0.8826, 0.4328, 0.737], ["Dy", 0.0475, 0.2477, 0.6232], ["O", 0.0725, 0.0285, 0.9816], ["Dy", 0.1449, 0.7373, 0.7285], ["Sc", 0.9172, 0.6146, 0.9412], ["Sc", 0.4952, 0.1395, 0.9278], ["Sc", 0.9411, 0.1285, 0.4087], ["O", 0.8601, 0.9743, 0.4596], ["Sc", 0.1776, 0.9351, 0.2382], ["N", 0.5048, 0.477, 0.1803], ["O", 0.8752, 0.2036, 0.0321], ["Sc", 0.7046, 0.9366, 0.5533], ["Sc", 0.9627, 0.4138, 0.4176], ["Sc", 0.7186, 0.344, 0.5076], ["O", 0.4044, 0.0755, 0.41], ["Sc", 0.3975, 0.698, 0.5486], ["O", 0.324, 0.1308, 0.6374], ["N", 0.2266, 0.6196, 0.2547], ["O", 0.713, 0.3696, 0.6884], ["O", 0.5264, 0.2034, 0.7444], ["O", 0.7609, 0.7432, 0.5814], ["N", 0.5647, 0.5479, 0.8631], ["O", 0.855, 0.6032, 0.7331], ["N", 0.9519, 0.4433, 0.8996], ["N", 0.2346, 0.1069, 0.2336], ["N", 0.8818, 0.2683, 0.4962], ["O", 0.2296, 0.632, 0.564], ["N", 0.1514, 0.3224, 0.7683], ["O", 0.6467, 0.8437, 0.4069], ["O", 0.9559, 0.4691, 0.2355], ["Sc", 0.5753, 0.3392, 0.2699], ["N", 0.4891, 0.5801, 0.4493], ["Sc", 0.4213, 0.607, 0.2748], ["Sc", 0.1855, 0.4686, 0.6389], ["Sc", 0.7839, 0.5154, 0.2338], ["O", 0.4322, 0.7084, 0.1325], ["Sc", 0.657, 0.6507, 0.7444], ["Sc", 0.6598, 0.6551, 0.4352], ["O", 0.5088, 0.9565, 0.8746], ["O", 0.9065, 0.2358, 0.7562], ["O", 0.0589, 0.29, 0.3281], ["O", 0.5159, 0.9434, 0.2257], ["O", 0.2136, 0.5712, 0.7849], ["O", 0.4037, 0.4218, 0.6941], ["O", 0.3524, 0.7612, 0.9026], ["Sc", 0.5612, 0.3836, 0.7838], ["Sc", 0.4243, 0.4192, 0.5122], ["O", 0.7411, 0.7513, 0.8523], ["N", 0.0103, 0.4592, 0.5917], ["Sc", 0.0806, 0.8406, 0.0129], ["N", 0.7497, 0.3439, 0.2046], ["Sc", 0.8671, 0.8021, 0.7319], ["O", 0.9205, 0.1308, 0.2411], ["Sc", 0.4972, 0.1412, 0.5613], ["Sc", 0.429, 0.8681, 0.0326], ["Sc", 0.2057, 0.2252, 0.3728], ["Dy", 0.2174, 0.1431, 0.0374], ["N", 0.9952, 0.6728, 0.3866], ["O", 0.2671, 0.8701, 0.6794], ["O", 0.9955, 0.7886, 0.8551], ["O", 0.3886, 0.0421, 0.0466], ["Dy", 0.6956, 0.9251, 0.9182], ["Sc", 0.9306, 0.039, 0.0989], ["O", 0.0935, 0.2952, 0.0494], ["Sc", 0.9677, 0.84, 0.4424], ["Sc", 0.6974, 0.2445, 0.0559], ["O", 0.2395, 0.8517, 0.0919]]}, "run_times": ["r²SCAN and HSE06 on the channel's crystal in our DFT code (4 atoms): 11 s on 16 vCPUs (Intel Xeon).", "melt, quench and vibrations of the glass with PET-MAD, 6 runs (106 atoms): 1,124 to 1,541 s each on 4 vCPUs (AMD EPYC, Intel Xeon).", "r²SCAN relaxation of the glass in our DFT code, 6 runs (106 atoms): 292 to 595 s each on 16 vCPUs (Intel Xeon).", "levels of the glass in our DFT code, once with HSE06 and twice with dielectric-dependent PBE0, 6 runs (106 atoms): 327 to 682 s each on 16 vCPUs (Intel Xeon).", "melt and quench of the insulator on the channel with PET-MAD, 10 runs (291 atoms): 860 to 1,630 s each on 16 vCPUs (AMD EPYC, Intel Xeon).", "r²SCAN relaxation of the stack in our DFT code, 10 runs (381 atoms): 470 to 1,633 s each on 16 vCPUs (Intel Xeon)."]}